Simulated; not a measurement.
{"formula": "Tl3AgTe2", "space_group": "P2_1/c", "property": "band gap under pressure", "method": {"name": "r²SCAN+rVV10, from cells of slightly less and more volume with the shape and atoms relaxed, at 0 K", "program": "dft", "known_error": "In our tests of r²SCAN on nine mostly stiff crystals without moments, the gap's dE/d ln V was on average 1.0 eV from the measured one and its dE/dP 7 meV per GPa, though a soft crystal's error per GPa can be many times that."}, "notes": ["The slopes leave out spin–orbit coupling, which can change them.", "The remaining notes are on the crystal's structure and ground state.", "r²SCAN+rVV10 puts Cu's and Ag's filled d levels too high, so such a compound's gap is typically 0.6 to 1.1 eV too narrow, and can close.", "With spin–orbit coupling a gap in r²SCAN+rVV10 is usually too narrow, so it needn't be nearer the real one than the gap without."], "caution": "The crystal's structure or ground state is in some doubt; see the notes after the results.", "values": {"gap_slope_with_pressure_meV_per_GPa": -98.4, "gap_slope_with_log_volume_eV": 2.82, "least_direct_gap_slope_with_log_volume_eV": 1.13, "hydrostatic_bulk_modulus_GPa": 28.7}, "structure": {"cell": {"a": 11.106, "b": 7.473, "c": 9.857, "beta": 116.29}, "sites": [["Tl", "4e", 0.0872, 0.2126, 0.1676], ["Tl", "4e", 0.2643, 0.0087, 0.5354], ["Tl", "4e", 0.2879, 0.0144, 0.9871], ["Ag", "4e", 0.4046, 0.6661, 0.8235], ["Te", "4e", 0.1251, 0.7316, 0.6897], ["Te", "4e", 0.4629, 0.2295, 0.3547]], "relaxed_in": "r²SCAN+rVV10", "starting_structure": "a measured one from the Crystallography Open Database"}, "ground_state": {"method": "r²SCAN+rVV10", "program": "dft", "energy_above_hull_meV_per_atom": 0, "band_gap_eV": 0.75, "band_gap_with_spin_orbit_eV": 0.58, "magnetic_order": "none"}, "notes_on_the_results": {"notes": ["With 2% less and more volume (steps of 0.02 in ln V), and the shape and atoms relaxed, the pressure changes by +0.61 and −0.54 GPa, which is a bulk modulus of 28.7 GPa. Each 1% of volume changes a by 0.30%, b by 0.56% and c by 0.08%, and the angles too.", "The r²SCAN+rVV10 gap changes by −58 meV when squeezed and by +55 meV when stretched, so dE/d ln V is 2.82 eV and dE/dP is −98.4 meV per GPa.", "The least direct gap changes by −21 meV when squeezed and by +24 meV when stretched, so its dE/d ln V is 1.13 eV and its dE/dP is −39.6 meV per GPa.", "The remaining notes are on the crystal's structure and ground state.", "The ground state's band edges weren't searched for again with spin–orbit coupling, so its gap with that may be too wide."]}, "run_times": {"this_property": ["r²SCAN+rVV10 relaxation in a fixed cell, 7 runs (24 atoms, 64 k-points): from 23 s (1 step) to 79 s (5 steps) on 16 vCPUs, summing to 6.5 min.", "r²SCAN+rVV10 single point with band energies, 3 runs (24 atoms, 36 k-points): from 21 s (bands at 43 k-points) to 28 s (bands at 49 k-points) on 16 vCPUs (AMD EPYC), summing to 74 s.", "Together these used 2.0 vCPU-hours."]}}